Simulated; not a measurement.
{"formula": "La2Co3IrAs4", "space_group": "P-4m2", "property": "electric field gradients and quadrupole couplings", "method": {"name": "r²SCAN", "program": "dft", "known_error": "These runs use the DFT code's usual PAW data, as the ground state did."}, "notes": ["The gradients are for atoms at rest. Vzz is the tensor's principal value of largest size. A coupling is the size of eQVzz/h, for the isotope's tabulated quadrupole moment Q (Stone, IAEA, INDC(NDS)-0833, 2021). A site's number counts its element's sites in the structure's order.", "Spin–orbit coupling is left out, which can move the gradients at and beside Ir. In our tests it moved some heavy elements' by next to nothing, and Bi's in Bi₂Se₃ by over half.", "The gradients are those of the magnetic state, whose order, uneven filling of the orbitals or slight distortion can give a site a gradient or an asymmetry that the structure's symmetry forbids. Where it makes a site's atoms differ, the largest is given. An NQR line leaves out the hyperfine field of that order, which would split it.", "The remaining notes are on the crystal's structure and ground state.", "r²SCAN puts the magnetic metals Cr, Fe and Co too low in energy beside many of their compounds, so one that has been made can seem unstable, most of all where that element is among its competing phases.", "r²SCAN can give a metal moments that are too large, or that the real one lacks, and can choose the wrong order."], "caution": "Some of these results are doubtful; see the notes after them.", "structure": {"cell": {"a": 4.243, "c": 9.527}, "sites": [["La", "2g", 0, 0.5, 0.2571], ["Co", "1a", 0, 0, 0], ["Co", "2g", 0, 0.5, 0.6086], ["Ir", "1b", 0.5, 0.5, 0], ["As", "1c", 0.5, 0.5, 0.5], ["As", "1d", 0, 0, 0.5], ["As", "2g", 0, 0.5, 0.861]], "relaxed_in": "r²SCAN", "starting_structure": "a calculated one from the Alexandria database"}, "values": {"sites": {"La": {"Vzz_1e21_V_per_m2": -2.57, "asymmetry": 0.97, "isotope": "139La", "quadrupole_coupling_size_MHz": 12.8, "highest_NQR_line_MHz": 2.47}, "Co1": {"Vzz_1e21_V_per_m2": -1.7, "asymmetry": 0.0, "isotope": "59Co", "quadrupole_coupling_size_MHz": 17.3, "highest_NQR_line_MHz": 3.71}, "Co2": {"Vzz_1e21_V_per_m2": -4.16, "asymmetry": 0.02, "isotope": "59Co", "quadrupole_coupling_size_MHz": 42.3, "highest_NQR_line_MHz": 9.06}, "Ir": {"Vzz_1e21_V_per_m2": -4.1, "asymmetry": 0.0, "Vzz_axis": "along c", "isotope": "191Ir", "quadrupole_coupling_size_MHz": 81.0, "highest_NQR_line_MHz": 40.5}, "As1": {"Vzz_1e21_V_per_m2": -9.2, "asymmetry": 0.0, "isotope": "75As", "quadrupole_coupling_size_MHz": 69.2, "highest_NQR_line_MHz": 34.6}, "As2": {"Vzz_1e21_V_per_m2": -9.56, "asymmetry": 0.0, "isotope": "75As", "quadrupole_coupling_size_MHz": 71.9, "highest_NQR_line_MHz": 36.0}, "As3": {"Vzz_1e21_V_per_m2": -1.25, "asymmetry": 0.23, "isotope": "75As", "quadrupole_coupling_size_MHz": 9.43, "highest_NQR_line_MHz": 4.76}}}, "ground_state": {"method": "r²SCAN", "program": "dft", "energy_above_hull_meV_per_atom": 118, "magnetic_order": "antiferromagnetic"}, "notes_on_the_results": {"notes": ["By Löwdin's projections in the DFT code, Ir's d orbitals hold 8.14 electrons, and dxy + dx²−y² − (dxz + dyz)/2 − dz² is −0.12, with z along the axis of Vzz. These counts move charge from anions to cations, so they compare only between sites with like neighbours, and to about 0.03 electron. A positive imbalance makes Vzz more positive, but uneven p orbitals, which aren't counted, often outweigh it.", "The gradient at Ir is less sure than the known error says.", "At La, Co1, Co2, As1, As2 and As3, a coarser mesh of k-points may change the gradient by up to a quarter, or by 0.04 × 10²¹ V/m² where it is small.", "Where the asymmetry is near 1, Vzz's sign and axis say little."]}, "run_times": {"this_property": ["r²SCAN single point with electric field gradients (20 atoms, 576 k-points, spin-polarised): 4.7 min on 16 vCPUs (Intel Xeon).", "r²SCAN single point with electric field gradients on a coarser k-mesh as a check (20 atoms, 256 k-points, spin-polarised): 4.1 min on 4 vCPUs (Intel Xeon).", "r²SCAN single point (20 atoms, 288 k-points, spin-polarised): 2.0 min on 16 vCPUs (AMD EPYC).", "Together these used 2.1 vCPU-hours."]}}